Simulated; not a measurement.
{"formula": "Y4Si2O7S3", "space_group": "I4_1/amd", "property": "point defect", "of": {"defect": "Y vacancy", "site": ["Y", "16h", 0, 0.0136, 0.3409]}, "method": {"name": "DD-RSH-CAM supercell at one k-point, with the atoms held where r²SCAN left them after a search in PBEsol, and corrected for its size", "program": "VASP 6.6.1, with our DFT code for the band gap and the permittivities, and pydefect 0.10.1 for the correction"}, "notes": ["At a charge of −1 or above, the vacancy's holes can bond the anions around it in many ways. So further starting structures brought those anions together, or moved one towards the empty site. The most promising new structures, if any, were also relaxed in r²SCAN, and count where it finds them clearly lower. A still lower one isn't ruled out.", "Only the nearest neighbours are listed, so longer bonds may be left out.", "In our tests on nine oxides of Zn, Cd or main-group metals, DD-RSH-CAM's gap was always wider than the measured one, by 0.7 eV on average. So this gap may be too wide, and levels may lie nearer one edge or both than is given.", "The remaining notes are on the crystal's structure and ground state.", "The gap in r²SCAN is typically 20 to 30% too narrow, by our tests."], "caution": "Some of these results are doubtful; see the notes after them.", "structure": {"origin_choice": 2, "cell": {"a": 11.674, "c": 13.638}, "sites": [["Y", "16g", 0.1718, 0.4218, 0.875], ["Y", "16h", 0, 0.0136, 0.3409], ["Si", "16h", 0, 0.1249, 0.0961], ["O", "8e", 0, 0.25, 0.1482], ["O", "16h", 0, 0.0178, 0.1738], ["O", "32i", 0.1224, 0.1089, 0.0415], ["S", "4a", 0, 0.75, 0.125], ["S", "4b", 0, 0.25, 0.375], ["S", "16f", 0.3535, 0, 0]], "relaxed_in": "r²SCAN", "starting_structure": "a measured one from the Crystallography Open Database"}, "values": {"host_band_gap_eV": 4.2, "stable_charges": null, "transition_levels": [{"charges": "+1/-3", "above_valence_band_eV": null, "below_conduction_band_eV": null}]}, "ground_state": {"method": "r²SCAN", "program": "our DFT code", "energy_above_hull_meV_per_atom": 0, "magnetic_order": "none"}, "notes_on_the_results": {"notes": ["Charges from +3 to −3 were calculated, in a supercell of 64 atoms whose images lie 10.7 Å apart. There, at one mean-value k-point, away from Γ, VASP relaxed 43 defect structures with PBEsol, and then, with r²SCAN, the best at each charge that the defect held. A relaxation stops, often at its first step in the second functional, once it is predicted to gain under 4 meV more in the first or 8 meV in the second, and that gain is counted. One that runs out of steps may have up to 50 meV left. The size correction (after Kumagai and Oba) uses a static permittivity of 16.4 to 19.5 by axis. Of two sites it is on the one that is lowest at a charge of −3, by 1.31 eV in PBEsol. Its other charges were started only there, and on another site its levels may differ.", "VASP then ran DD-RSH-CAM on five of the defect's structures and on the perfect cell, with the atoms held. Those are the states that were stable in r²SCAN or might become so, and the hybrid hasn't tested any other charge. The valence-band top is the perfect cell's highest level, moved by r²SCAN's step from its k-point to the true top, and the gap of 4.2 eV is DD-RSH-CAM's by our DFT code. DD-RSH-CAM's share of exact exchange falls from 100% at short range to 21% at long range, which is the inverse of the crystal's electronic permittivity, and is half way between at 0.3 Å.", "As the Fermi level rises through the gap, the defect's charge seems to go from +1 to −3. (+1/−3) isn't settled: at a charge of 0, its hole might trap itself in so polar a crystal, and no distortion that would trap it was calculated. The charge of +1 may not be stable at all, since the state at a charge of 0 may lie lower.", "Counting from the valence-band top, the study from r²SCAN's energies, in HSE06's gap of 3.5 eV, has (+1/−2) unsettled at 0.73 eV; (−2/−3) at 1.14 eV. That puts (−2/−3) 2.39 eV below HSE06's conduction-band bottom. That study's energy at a charge of −2 isn't plain r²SCAN's, whose self-interaction tends to spread a carrier. The trapped hole's energy is taken from its orbital, as calculated in the same structure without that carrier.", "At a charge of −3, its 3 nearest O (at first 2.28 to 2.43 Å away) move by 0.2 to 0.4 Å outwards, and its 2 nearest S (at first 2.77 Å away) move about 0.15 Å outwards. At a charge of +1, one S atom nearby moves 2.3 Å, into the empty site, and then has 2 S at 2.08 Å.", "At a charge of +3, DD-RSH-CAM leaves a force of 1.1 eV/Å, net of any in the perfect cell, on an atom of a localised state that misses being stable by 0.19 eV, so that state might gain up to some tenths of an eV by relaxing. With self-interaction taken out, the study in r²SCAN traps a hole 1.14 eV from the valence-band top, at a charge of −2. Methods can differ by half an eV or more on such a carrier, even on one structure.", "These further numbers aren't settled. By DD-RSH-CAM's own states, at +3, +1, −1, −2 and −3, (+1/−3) lies 1.40 eV above the valence-band top."], "on_the_method": {"known_error": "This sort of defect wasn't checked systematically, but donors' levels deeper than 0.1 eV were 0.4 eV from measured ones on average, and anion vacancies' 0.2 eV."}}, "run_times": {"this_property": ["Our DFT code, r²SCAN DFPT permittivity and Born charges with their ground state (64 atoms, 16 k-points, further k-points of its own for the field's response): 68 s on 16 vCPUs (AMD EPYC).", "Our DFT code, RPA@r²SCAN dielectric matrix at one q-point with its ground state (64 atoms, 1 k-point, 3,876 empty bands, 100 eV screening cutoff): 4.9 min on 16 vCPUs (AMD EPYC).", "Our DFT code, DD-RSH-CAM single point (64 atoms, 16 k-points): 4.4 min on 32 vCPUs (AMD EPYC).", "Our DFT code, DD-RSH-CAM's screened stand-in single point with band energies (64 atoms, 16 k-points, bands at 1 k-point): 8.8 min on 32 vCPUs (AMD EPYC).", "Our DFT code, r²SCAN single point (64 atoms, 16 k-points): 24 s on 4 vCPUs (Intel Xeon 6975P-C).", "Our DFT code, HSE06 single point with band energies (64 atoms, 16 k-points, bands at 1 k-point): 4.5 min on 32 vCPUs (AMD EPYC).", "Our DFT code, r²SCAN single point with band energies (64 atoms, 3×3×3 k-mesh, bands at 4 k-points): 14 s on 16 vCPUs (AMD EPYC).", "Our DFT code, r²SCAN DFPT Γ-point phonons, permittivity and Born charges with their ground state (64 atoms, 16 k-points, further k-points of its own for the field's response): 3.7 min on 16 vCPUs (AMD EPYC).", "pydefect, finite-size charge corrections, 60 runs: 2 to 4 s each on 4 vCPUs, summing to 2.3 min.", "Its runs, timed or not, include those on the perfect crystal, and the semilocal search for the defect's structures."]}}